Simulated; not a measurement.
{"material": "HfNi₂Si₂ on 6H-SiC(0001)", "family": "contacts to silicon carbide", "design": {"semiconductor": "6H-SiC", "face": "(0001)", "contact": "HfNi2Si2"}, "name": "HfNi₂Si₂ on 6H-SiC(0001)", "semiconductor": "6H-SiC", "semiconductor_face": "(0001)", "contact": "HfNi2Si2", "contact_structure": "relaxed from COD 1539240", "contact_space_group": "I4/mmm", "spin": "none, so any magnetic order is left out", "terminating_element": null, "segregated_element": null, "method": "Periodic cells of alternating semiconductor and contact, each with two interfaces and its own orientation of the contact, which takes the strain. The learned potential PET-MAD chose each cell's endings and arrangement. Our DFT code then relaxed all but the semiconductor's middle in r²SCAN (PAW, 480 eV). A barrier joins r²SCAN's Fermi level to the bulk's HSE06 band edges through the electrostatic potential in that middle, with spin–orbit coupling in the valence edge. It is the named face's, and the interface energy is the mean of that face's and the opposite one's. The interface energy is against the bulk semiconductor and the strained contact, whose strain energy is the learned potential's, at the chemical potentials given, which are in the middle of any range that is left free, and against the pure element for any added atoms. That with no reservoir has each cell at the potentials that favour it least, of those that the two crystals allow. A relaxation has settled once its forces are under 0.12 eV/Å and the next step promises under 0.03 eV, or once they are under 0.35 eV/Å and two steps have gained under 0.03 eV.", "check_against_measurements": {"summary": "This method failed its comparison with measurements on such contacts. Against 8 published barriers of cleanly laid or reacted contacts on bare 6H-SiC, it was 0.39 eV off (root mean square), and 0.18 eV too high on average. Seven more, on oxygen-covered 3C-SiC, were 0.71 eV too low. Over all 15, the difference between two contacts was 0.51 eV off, which is worse than the 0.41 eV of predicting none, and had the right sign in only 12 of 23 pairs that differ by 0.2 eV or more. Most compounds, and interface energies, are unchecked. The calculated gaps are 0.11 to 0.14 eV under the measured ones in Hara's thesis (Kyoto University). So these values are this method's, and aren't known to be a real contact's.", "properties": {}}, "notes": ["with one cell, the barrier is that of the arrangement found, and another search could give a different one", "on this polar face the barrier is rough, as the potential's slope in the semiconductor's middle is followed in a straight line to the face", "every interface is clean and at 0 K; the search lets the outer 3 to 4 Å of each crystal mix, which for a reactive metal can take up most or all of the contact, as that may be only 11 Å thick", "the search is short and can miss the lowest arrangement, and the barriers have no image lowering or band bending", "the k-mesh is shifted to leave out the zone's centre, so states at a band's very edge aren't sampled; a negative barrier means that the Fermi level lies in the band, and its size is rough", "VASP supplied the band edges' small steps from the k-mesh to the true extrema, and the spin–orbit shift", "the search could add or remove outer atoms, so the element that meets the contact needn't be the one that usually ends this face"], "electron_barrier_eV": 1.69, "hole_barrier_eV": 1.22, "hse06_band_gap_eV": 2.91, "interface_energy_J_per_m2": 1.37, "interface_energy_with_no_reservoir_J_per_m2": 1.88, "values_are": "means over the cells", "cells_without_a_result": 0, "barrier_standard_error_eV": 0.27, "barrier_standard_error_is": "from the 0.27 eV by which such a contact's cells usually scatter", "chemical_potentials_against_the_elements_eV": {"Si": -0.36, "C": -0.36, "Hf": -1.58, "Ni": -0.79}, "cells": [{"contact_face": "(110)", "contact_strains_percent": [1.2, -4.1], "area_angstrom2": 24.6, "formula": "C27Hf6Ni10Si39", "electron_barrier_eV": 1.69, "hole_barrier_eV": 1.22, "interface_energy_J_per_m2": 1.37, "rough_electron_barrier_at_the_opposite_face_eV": 1.72, "k_mesh": [6, 6, 1], "largest_force_eV_per_angstrom": 0.074, "relaxation_settled": true, "thickest_mixed_layer_angstrom": 0.0, "contact_atoms": 28, "contact_atoms_over_3.6_angstrom_from_the_semiconductors": 22, "structure_from_the_learned_potential": {"lattice_angstrom": [[0.0, 5.329, 0.0], [-4.615, -2.664, 0.0], [-0.781, -0.466, 38.837]], "species": ["Si", "Si", "Hf", "Ni", "Ni", "Hf", "Si", "Si", "C", "C", "C", "Si", "Si", "Si", "C", "C", "C", "Si", "Si", "Si", "C", "C", "C", "Si", "Si", "Si", "C", "C", "C", "Si", "Si", "Si", "C", "C", "C", "Si", "Si", "Si", "C", "C", "C", "Si", "Si", "Si", "C", "C", "C", "Si", "Si", "Si", "C", "C", "C", "Si", "Si", "Si", "C", "C", "C", "Si", "Si", "Si", "Si", "Si", "Hf", "Ni", "Ni", "Hf", "Si", "Si", "Ni", "Ni", "Hf", "Si", "Si", "Ni", "Ni", "Hf", "Si", "Si", "Ni", "Ni"], "cartesian_positions_angstrom": [[-2.106, 1.879, -15.134], [-0.961, -0.103, -15.134], [-3.844, -0.447, -15.172], [-1.531, 3.552, -13.688], [-3.841, 2.222, -13.688], [-1.53, 0.892, -12.63], [-3.235, -1.487, -12.246], [-4.44, 0.606, -12.244], [-1.54, 0.887, -10.398], [-3.087, -1.77, -10.367], [-4.614, 0.875, -10.366], [-1.539, -0.874, -9.78], [-3.064, 1.768, -9.778], [-0.026, 1.76, -9.742], [-1.537, 4.439, -7.878], [-3.078, 1.777, -7.878], [-0.004, 1.774, -7.856], [-3.076, -0.0, -7.242], [-0.001, -0.004, -7.237], [-1.542, 2.665, -7.238], [-3.077, 0.001, -5.345], [-0.002, -0.001, -5.342], [-1.541, 2.665, -5.343], [-0.001, 1.777, -4.723], [-1.54, 4.44, -4.721], [-3.078, 1.776, -4.721], [0.0, 1.776, -2.831], [-1.538, 4.441, -2.831], [-3.077, 1.776, -2.831], [-1.538, 0.888, -2.204], [-3.077, -1.776, -2.204], [0.0, 3.553, -2.204], [-1.538, 0.888, -0.317], [-3.077, -1.776, -0.317], [0.0, 3.553, -0.317], [-3.077, 0.0, 0.314], [0.0, 0.0, 0.314], [-1.538, 2.664, 0.314], [-3.077, 0.0, 2.206], [0.0, 0.0, 2.206], [-1.538, 2.664, 2.206], [-1.538, 0.888, 2.831], [-3.077, -1.776, 2.831], [0.0, 3.553, 2.831], [-1.538, 0.889, 4.719], [-3.076, -1.775, 4.719], [0.001, 3.553, 4.72], [-0.001, 1.776, 5.35], [-1.537, 4.441, 5.349], [-3.076, 1.778, 5.348], [-1.535, 4.442, 7.236], [-4.617, -0.887, 7.237], [-3.077, 1.78, 7.236], [-3.078, 0.001, 7.863], [-1.538, 2.667, 7.875], [-4.614, 2.668, 7.876], [-3.084, -0.002, 9.744], [-1.542, 2.667, 9.774], [-4.617, 2.666, 9.776], [-3.08, 1.765, 10.392], [-1.55, -0.881, 10.394], [-4.611, -0.882, 10.455], [-2.933, 1.475, 12.77], [-1.72, -0.63, 12.776], [-0.011, 1.754, 13.253], [-2.316, 3.079, 14.263], [-0.017, 4.425, 14.263], [-2.32, 0.42, 15.626], [-4.051, -1.899, 15.693], [-0.581, 2.747, 15.693], [-0.008, 4.419, 17.01], [-2.317, 3.087, 17.011], [-0.01, 1.753, 18.365], [-1.752, -0.554, 18.346], [-2.881, 1.399, 18.346], [-2.315, 3.085, 19.688], [-0.009, 4.418, 19.69], [-2.316, 0.42, 21.017], [-4.058, -1.889, 21.028], [-0.574, 2.733, 21.029], [-0.007, 4.417, 22.378], [-2.316, 3.086, 22.379]]}, "structure_relaxed_in_r2scan": {"lattice_angstrom": [[0.0, 5.329, 0.0], [-4.615, -2.664, 0.0], [-0.784, -0.465, 38.852]], "species": ["Si", "Si", "Hf", "Ni", "Ni", "Hf", "Si", "Si", "C", "C", "C", "Si", "Si", "Si", "C", "C", "C", "Si", "Si", "Si", "C", "C", "C", "Si", "Si", "Si", "C", "C", "C", "Si", "Si", "Si", "C", "C", "C", "Si", "Si", "Si", "C", "C", "C", "Si", "Si", "Si", "C", "C", "C", "Si", "Si", "Si", "C", "C", "C", "Si", "Si", "Si", "C", "C", "C", "Si", "Si", "Si", "Si", "Si", "Hf", "Ni", "Ni", "Hf", "Si", "Si", "Ni", "Ni", "Hf", "Si", "Si", "Ni", "Ni", "Hf", "Si", "Si", "Ni", "Ni"], "cartesian_positions_angstrom": [[-2.101, 1.885, -15.138], [-0.964, -0.105, -15.139], [-3.841, -0.442, -15.123], [-1.534, 3.555, -13.692], [-3.841, 2.221, -13.699], [-1.533, 0.89, -12.637], [-3.227, -1.511, -12.233], [-4.461, 0.623, -12.233], [-1.537, 0.888, -10.409], [-3.087, -1.772, -10.364], [-4.616, 0.876, -10.364], [-1.539, -0.875, -9.775], [-3.065, 1.768, -9.775], [-0.022, 1.763, -9.735], [-1.537, 4.439, -7.879], [-3.077, 1.778, -7.879], [-0.002, 1.774, -7.857], [-3.075, 0.001, -7.241], [0.0, -0.004, -7.237], [-1.541, 2.666, -7.237], [-3.075, 0.0, -5.347], [0.0, -0.002, -5.345], [-1.54, 2.666, -5.345], [-0.0, 1.776, -4.72], [-1.538, 4.441, -4.718], [-3.076, 1.776, -4.718], [0.0, 1.776, -2.831], [-1.538, 4.441, -2.831], [-3.077, 1.776, -2.831], [-1.538, 0.888, -2.204], [-3.077, -1.776, -2.204], [0.0, 3.553, -2.204], [-1.538, 0.888, -0.317], [-3.077, -1.776, -0.317], [0.0, 3.553, -0.317], [-3.077, 0.0, 0.314], [0.0, 0.0, 0.314], [-1.538, 2.664, 0.314], [-3.077, 0.0, 2.206], [0.0, 0.0, 2.206], [-1.538, 2.664, 2.206], [-1.538, 0.888, 2.831], [-3.077, -1.776, 2.831], [0.0, 3.553, 2.831], [-1.538, 0.889, 4.72], [-3.077, -1.775, 4.721], [0.001, 3.552, 4.721], [-0.001, 1.776, 5.349], [-1.536, 4.441, 5.346], [-3.076, 1.778, 5.346], [-1.534, 4.442, 7.236], [-4.615, -0.888, 7.243], [-3.073, 1.78, 7.236], [-3.075, 0.002, 7.858], [-1.536, 2.667, 7.872], [-4.611, 2.665, 7.872], [-3.074, 0.0, 9.741], [-1.538, 2.669, 9.782], [-4.61, 2.661, 9.782], [-3.072, 1.761, 10.371], [-1.548, -0.878, 10.372], [-4.602, -0.882, 10.467], [-2.938, 1.461, 12.766], [-1.736, -0.625, 12.768], [-0.019, 1.755, 13.228], [-2.322, 3.077, 14.251], [-0.026, 4.428, 14.246], [-2.324, 0.424, 15.585], [-4.055, -1.904, 15.679], [-0.585, 2.754, 15.679], [-0.011, 4.421, 17.0], [-2.32, 3.09, 16.993], [-0.01, 1.757, 18.388], [-1.753, -0.56, 18.342], [-2.883, 1.409, 18.341], [-2.317, 3.088, 19.696], [-0.01, 4.421, 19.685], [-2.317, 0.424, 21.012], [-4.06, -1.897, 21.042], [-0.575, 2.745, 21.042], [-0.009, 4.42, 22.405], [-2.317, 3.089, 22.392]]}}], "notes_on_the_results": {"notes": ["the search could add or remove atoms at the chemical potentials given, as if from a reservoir, and the interface energy includes what that gained; had the two crystals been their only source, with pure elements left over, the same cells would give 1.88 J/m², or less if those elements reacted in turn"]}, "run_times": ["structure search with the learned potential PET-MAD, 2 runs (82 to 131 atoms): 396 to 652 s each on 16 vCPUs (AMD EPYC).", "r²SCAN relaxation in our DFT code (82 atoms): 69 s on 16 vCPUs (AMD EPYC).", "r²SCAN single point in our DFT code (82 atoms): 206 s on 16 vCPUs (AMD EPYC)."]}